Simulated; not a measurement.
{"title": "Solution and diffusion of H in amorphous Ti₆₀Ni₄₀", "host": "amorphous Ti₆₀Ni₄₀", "guest": "H", "method": "Plane-wave PAW DFT in VASP 6.6.1, as means over periodic cells of 100 to 120 atoms that learned potentials quenched. The learned potential PET-MAD-S 1.6 mapped the guest's sites and hops. r²SCAN chose among them, and relaxed the lowest site and the highest saddle. PBEsol and RPBE are single points on those structures, scaled to their own volumes of the host, and may themselves prefer others. The searches, relaxations and vibrations used 400 eV, the k-point (¼, ¼, ¼), Gaussian smearing of 0.15 eV and, for most elements, cheaper PAW files. The final single points used 500 eV, a shifted 2×2×2 mesh and smearing of 0.1 eV, extrapolated to none, with the files H_GW, Ti_sv, Ni. Atoms were moved without spin. r²SCAN's final run was repeated from starting moments for the glass alone, and for another structure if that or a rough test of its own gained over 0.01 eV. The lower counts, and the other methods have no spin. r²SCAN favours moments, so a few μB in a cell needn't mean that the real glass is magnetic. The potential's own forces on the glass alone were subtracted from it, and we added weak springs against the glass's rearrangements, which it puts too low. Sites and tops were ranked by DFT's single points, less the potential's estimate of their further relaxation, and it also chose the steps of DFT's relaxations. The highest saddle was converged on DFT's forces, has a negative curvature along its mode, and was relaxed to both sides. The energies of the other sites and tops are r²SCAN's single points at structures that the potential relaxed, and so are too high, and can lie over the converged saddle. The chain's neighbours and jumps are all the potential's, and its sample of places is spread evenly over the potential's ranking.", "lab_check": "Its check against measurements missed. With zero-point terms, the main method's activation energies for H's hops in Pd–Si, Pd–Cu–Si and Fe–Ni–B were off by +32, +43 and −3%, or 26% on average, for a mark of 25% that was set beforehand. Four of those six measurements are of local hops, and against the two of long-range diffusion ours are about 50 and 80% too high. Near room temperature D was too low in all four glasses, by about 4 times (Fe–Ni–B), 30 (Pd–Si), several hundred or more (Ni–P) and 10⁵ (Ni–Zr, whose samples had less Zr and a few per cent of H). As effective barriers those are 34% too high on average, for the same mark, and their differences between the glasses were worse than a guess of none. In Pd–Si, r²SCAN's solution energy matched one that we derived from an isotherm, which is unsure by about 30%, while PBEsol's was 140% deeper and RPBE's about zero. The measured Fe–Ni glasses mostly had P or Mo too. A sample's H may fill its deepest sites, and against heavily loaded Ni–Zr and Ti–Ni our activation energies are about 70% higher.", "known_errors": "Six cells with H, O or F were repeated in r²SCAN in four ways: on a 3×3×3 mesh, at 600 eV with more exact PAW files, relaxed on the final settings, and in a second program (our DFT code). The activation energy of diffusion moved by at most 0.08 eV or 6%, and the solution energy by at most 0.03 eV or 14% for H, and 0.11 eV or 3% for O and F. The search can err by more. A harder map, from another seed, changed neither energy in three cells with H. In six with O or F it left the solution energy alone, and changed the activation energy by −7 to +3%, or once by −13% through a fall of the glass's own. In three with Cl it moved the solution energy by −0.9 to +0.2 eV (up to 70%), and the activation energy by −8 to +39%. Relaxing four more sites in DFT gave a lower total energy in 2 of 12 cells with O or F, by 8 and 24% of the activation energy, perhaps through falls of the glass's own. No other guest had these tests. They came before a further search, with the guest in each host atom's place, which a cell names if it had it. Between the cells of one glass, the activation energy of diffusion has a standard deviation of about 15%. The solution energy's is 0.06 eV for H in alloys and 0.2 eV in nitrides and carbides (of a typical 0.4 eV), 0.2 to 0.3 eV for N, O and F (about 10%), 0.3 to 0.4 eV for B, C and Cl (35 to 50%), and 0.2, 0.45 and 0.7 eV for He, S and Ar (about 20%). Br's is 0.7 eV, as large as its typical value. A smaller difference between two hosts may be chance.", "the_host": {"cells": "3 periodic cells with no surface, chosen from four or five for a low energy and no strong Bragg peak, though so small a cell can be partly ordered or demixed. Learned potentials quenched them from the melt (NEP89, under 1 GPa, at about 1 and 20 K/ps). The learned PET-MAD-S 1.6 annealed each briefly and kept whichever of 530 or more local disturbances, swaps of unlike atoms among them, lowered it, and r²SCAN relaxed it to about zero stress, in our DFT code, which also gave its density and modulus. Such a glass can still settle further, and a deposited film can be more porous, less pure or crystalline.", "atoms_in_a_cell": {"Ni": 40, "Ti": 60}, "density_g_cm3": 6.07, "rough_bulk_modulus_GPa": 150.0}, "definitions": "The guest is one added, neutral atom in a cell of fixed size. No atom is taken out, so a slow reaction with the film could end lower. Its solution energy is that of the lowest site found, over the glass and one atom's share of H₂ gas, in the same method. The activation energy of permeation is that of the highest saddle on the lowest chain of hops found that repeats without end, in whichever direction is easiest, from the same zero, and can be negative. That of diffusion is the difference of the two. Both are for a dilute guest that has found the lowest site, with no pores, surfaces or other guests, and none of the three includes vibrations. A chain restores the glass once in each period, so any easier way that leaves it changed, as by trading places with its atoms, is missed. Sites at which the potential shows that the glass has had a fall of its own aren't used. Where DFT still finds that the glass's moves at the site or the saddle lower it without the guest, that energy counts from the lower glass. The guest's own damage can hide such a fall, and none is taken out of the total energies of the chain and the other places. Vibrations are the guest's own, harmonic, with the host held, and at the saddle the two highest count. All three can be real there, since the unstable mode also moves the host. A zero-point term is to be added to its energy. D can be off by several orders of magnitude, and by most when cold. It's the chain's mean squared jump times the quantum harmonic rate from the lowest site over the highest saddle, with no tunnelling, no other sites filled and no other saddles. Its mean over the cells is geometric. A partial volume comes from the rise in pressure and the host's rough bulk modulus, and so does the estimated change at a relaxed volume, which isn't included in any value. Neighbours are at most 15% farther than the nearest atom, or 28% once each distance is divided by the sum of the two covalent radii. atoms_near gives the x, y and z from the guest, in Å, of the atoms within 3.4 Å. Charges are Bader's.", "means_over_the_cells": {"solution_energy_eV": {"r²SCAN": -0.79, "PBEsol": -0.89, "RPBE": -0.59}, "activation_energy_of_permeation_eV": {"r²SCAN": -0.16, "PBEsol": -0.27, "RPBE": 0.03}, "activation_energy_of_diffusion_eV": {"r²SCAN": 0.64, "PBEsol": 0.62, "RPBE": 0.61}, "zero-point_terms_eV": {"r²SCAN": {"solution_energy": 0.09, "activation_energy_of_permeation": 0.03, "activation_energy_of_diffusion": -0.06}}, "log10_of_D_in_m²_per_s": {"25 °C": {"r²SCAN": -16.6, "PBEsol": -16.4, "RPBE": -16.2, "spread": 0.4}, "100 °C": {"r²SCAN": -14.6, "PBEsol": -14.4, "RPBE": -14.3, "spread": 0.3}, "400 °C": {"r²SCAN": -10.9, "PBEsol": -10.8, "RPBE": -10.7, "spread": 0.2}}, "log10_of_the_ideal_gas's_pressure_in_bar_that_half_fills_the_lowest_site": {"25 °C": {"r²SCAN": -18.5, "PBEsol": -21.9, "RPBE": -11.6, "spread": 10.3}, "100 °C": {"r²SCAN": -13.4, "PBEsol": -16.1, "RPBE": -7.9, "spread": 8.3}, "400 °C": {"r²SCAN": -4.2, "PBEsol": -5.7, "RPBE": -1.2, "spread": 4.6}}}, "methods_agree_on_the_sign_of": {"solution_energy": true, "activation_energy_of_permeation": false}, "methods'_spread_as_a_%_of_the_activation_energy_of_diffusion": 4, "by_cell": {"cell 1": {"search": "On the potential, 429 starts, 100 shakes of the lower sites and 239 rough paths gave sites at 236 places over 1 Å apart, and 22 saddles. No saddles were found to join 4 of the paths that were refined, which count by their highest points.", "solution_energy_eV": {"r²SCAN": -0.83, "PBEsol": -0.92, "RPBE": -0.6}, "activation_energy_of_permeation_eV": {"r²SCAN": -0.23, "PBEsol": -0.36, "RPBE": -0.06}, "activation_energy_of_diffusion_eV": {"r²SCAN": 0.6, "PBEsol": 0.56, "RPBE": 0.55}, "r²SCAN": {"lowest_site": {"neighbours_Å": "Ti 1.89, Ti 1.90, Ti 1.90, Ti 1.94", "charge_e": -0.88, "cell's_moment_μB": {"with_the_guest": 4.19, "glass_alone": 4.65}, "wavenumbers_per_cm": "1037, 1206, 1292", "partial_volume_Å³": 1.5, "estimated_change_at_a_relaxed_volume_eV": 0.0, "host's_largest_move_Å": "Ti 0.06", "without_the_guest": "the glass relaxes back", "atoms_near": "Ti 1.02 -1.47 -0.61; Ti -1.51 0.38 -1.10; Ti 1.12 1.53 -0.14; Ti -0.12 -0.34 1.90; Ti -2.44 -1.53 0.71; Ni 2.90 -0.08 -0.92; Ti 2.56 -0.23 1.69; Ti -2.43 1.14 1.62; Ni -0.36 -1.73 -2.78; Ti 0.82 0.39 -3.18; Ni 1.13 -2.54 1.81; Ti -1.24 3.10 -0.17"}, "highest_saddle": {"neighbours_Å": "Ni 1.62, Ti 1.91, Ti 1.95, Ti 2.05", "charge_e": -0.61, "cell's_moment_μB": {"with_the_guest": 5.3, "glass_alone": 4.65}, "wavenumbers_per_cm": "238, 1274, 1401", "partial_volume_Å³": 2.2, "estimated_change_at_a_relaxed_volume_eV": -0.01, "host's_largest_move_Å": "Ni 0.11", "without_the_guest": "the glass relaxes back", "atoms_near": "Ni 1.00 0.99 0.79; Ti 1.46 -1.01 -0.70; Ti -1.47 0.19 1.27; Ti -1.07 0.08 -1.75; Ti -0.20 -2.28 1.43; Ni -1.38 -2.21 -0.71; Ti 0.79 2.09 -1.65; Ti 1.56 -0.48 2.78; Ni -3.21 -0.68 -0.26; Ti -0.32 3.20 0.86; Ti -2.62 2.02 -0.35; Ni 3.07 1.14 -0.73"}, "total_energies_over_the_lowest_site's_on_the_searches'_settings_eV": {"an_even_sample_of_the_places": [["4 Ti", 0.22], ["4 Ti", 0.37], ["4 Ti", 0.38], ["1 Ni, 3 Ti", 0.55], ["1 Ni, 3 Ti", 0.56], ["2 Ni, 3 Ti", 0.61], ["1 Ni, 3 Ti", 0.67], ["1 Ni, 3 Ti", 0.75], ["2 Ni, 2 Ti", 0.83], ["2 Ni, 2 Ti", 0.97]], "one_period_of_the_chain": [{"from": "1 Ni, 4 Ti", "site_eV": 0.55, "jump_Å": 1.2, "through": "1 Ni, 3 Ti", "converged_saddle_eV": 0.59}, {"from": "1 Ni, 4 Ti", "site_eV": 0.44, "jump_Å": 1.2, "through": "1 Ni, 4 Ti", "top_eV": 0.46}, {"from": "1 Ni, 5 Ti", "site_eV": 0.26, "jump_Å": 1.6, "through": "4 Ti", "top_eV": 0.36}, {"from": "4 Ti", "site_eV": 0.14, "jump_Å": 0.9, "through": "5 Ti", "top_eV": 0.18}, {"from": "4 Ti", "site_eV": 0.1, "jump_Å": 1.4, "through": "4 Ti", "top_eV": 0.28}, {"from": "5 Ti", "site_eV": 0.1, "jump_Å": 0.7, "through": "6 Ti", "top_eV": 0.14}, {"from": "5 Ti", "site_eV": 0.14, "jump_Å": 1.7, "through": "3 Ti", "top_eV": 0.47}, {"from": "4 Ti", "site_eV": 0.26, "jump_Å": 1.4, "through": "4 Ti", "top_eV": 0.38}, {"from": "5 Ti", "site_eV": 0.25, "jump_Å": 1.7, "through": "3 Ti", "top_eV": 0.5}, {"from": "4 Ti", "site_eV": 0.25, "jump_Å": 2.7, "through": "3 Ti", "rough_path's_top_eV": 0.43}, {"from": "4 Ti", "site_eV": 0.21, "jump_Å": 1.5, "through": "3 Ti", "top_eV": 0.49}, {"from": "4 Ti", "site_eV": 0.12, "jump_Å": 1.4, "through": "3 Ti", "top_eV": 0.38}, {"from": "4 Ti", "site_eV": 0.16, "jump_Å": 1.3, "through": "1 Ni, 3 Ti", "top_eV": 0.36}, {"from": "1 Ni, 4 Ti", "site_eV": 0.24, "jump_Å": 1.1, "through": "1 Ni, 3 Ti", "top_eV": 0.51}]}}}, "cell 2": {"search": "On the potential, 427 starts, 100 shakes of the lower sites and 642 rough paths gave sites at 247 places over 1 Å apart, and 91 saddles. No saddles were found to join 6 of the paths that were refined, which count by their highest points.", "solution_energy_eV": {"r²SCAN": -0.77, "PBEsol": -0.85, "RPBE": -0.55}, "activation_energy_of_permeation_eV": {"r²SCAN": -0.15, "PBEsol": -0.25, "RPBE": 0.02}, "activation_energy_of_diffusion_eV": {"r²SCAN": 0.62, "PBEsol": 0.59, "RPBE": 0.58}, "r²SCAN": {"lowest_site": {"neighbours_Å": "Ti 1.88, Ti 1.90, Ti 1.92, Ti 1.93", "charge_e": -0.83, "cell's_moment_μB": {"with_the_guest": 3.84, "glass_alone": 3.69}, "wavenumbers_per_cm": "1094, 1213, 1294", "partial_volume_Å³": 2.2, "estimated_change_at_a_relaxed_volume_eV": -0.01, "host's_largest_move_Å": "Ti 0.08", "without_the_guest": "the glass relaxes back", "atoms_near": "Ti -0.47 1.59 -0.90; Ti -1.67 -0.86 -0.29; Ti 1.33 -1.09 -0.86; Ti -0.27 0.31 1.89; Ni 1.81 -1.48 1.63; Ti 2.40 1.25 1.16; Ti -0.23 -2.75 1.37; Ni -0.31 -1.55 -2.68; Ni -0.05 2.91 1.26; Ti -2.73 1.46 1.15; Ni -2.16 -1.30 2.19"}, "highest_saddle": {"neighbours_Å": "Ni 1.59, Ti 1.87, Ti 1.97, Ti 1.97", "charge_e": -0.59, "cell's_moment_μB": {"with_the_guest": 3.81, "glass_alone": 3.69}, "wavenumbers_per_cm": "78, 1061, 1691", "partial_volume_Å³": 3.0, "estimated_change_at_a_relaxed_volume_eV": -0.01, "host's_largest_move_Å": "Ti 0.13", "without_the_guest": "the glass relaxes back", "atoms_near": "Ni -0.03 1.08 -1.17; Ti 0.91 -1.08 1.22; Ti -0.95 1.33 1.10; Ti -0.51 -1.42 -1.27; Ni -1.73 -1.55 0.76; Ti 2.16 -0.27 -1.55; Ti 1.98 1.79 0.54; Ti -2.95 0.62 -0.76; Ni 1.01 0.85 2.83"}, "total_energies_over_the_lowest_site's_on_the_searches'_settings_eV": {"an_even_sample_of_the_places": [["4 Ti", 0.16], ["4 Ti", 0.26], ["1 Ni, 4 Ti", 0.4], ["1 Ni, 3 Ti", 0.47], ["1 Ni, 4 Ti", 0.49], ["1 Ni, 4 Ti", 0.51], ["3 Ni, 3 Ti", 0.58], ["2 Ni, 2 Ti", 0.66], ["2 Ni, 2 Ti", 0.65], ["2 Ni, 2 Ti", 0.82]], "one_period_of_the_chain": [{"from": "2 Ni, 3 Ti", "site_eV": 0.41, "jump_Å": 2.2, "through": "1 Ni, 3 Ti", "converged_saddle_eV": 0.61}, {"from": "1 Ni, 3 Ti", "site_eV": 0.44, "jump_Å": 1.7, "through": "1 Ni, 3 Ti", "top_eV": 0.51}, {"from": "4 Ti", "site_eV": 0.13, "jump_Å": 1.3, "through": "3 Ti", "top_eV": 0.4}, {"from": "4 Ti", "site_eV": 0.19, "jump_Å": 1.6, "through": "3 Ti", "top_eV": 0.53}, {"from": "4 Ti", "site_eV": 0.19, "jump_Å": 1.5, "through": "1 Ni, 3 Ti", "top_eV": 0.54}, {"from": "1 Ni, 3 Ti", "site_eV": 0.45, "jump_Å": 1.2, "through": "1 Ni, 3 Ti", "top_eV": 0.52}, {"from": "1 Ni, 3 Ti", "site_eV": 0.37, "jump_Å": 2.3, "through": "1 Ni, 2 Ti", "rough_path's_top_eV": 0.59}, {"from": "4 Ti", "site_eV": 0.18, "jump_Å": 2.3, "through": "1 Ni, 3 Ti", "rough_path's_top_eV": 0.4}, {"from": "4 Ti", "site_eV": 0.09, "jump_Å": 1.5, "through": "3 Ti", "top_eV": 0.42}, {"from": "4 Ti", "site_eV": 0.02, "jump_Å": 1.2, "through": "4 Ti", "top_eV": 0.23}, {"from": "4 Ti", "site_eV": 0.15, "jump_Å": 1.6, "through": "3 Ti", "top_eV": 0.42}, {"from": "4 Ti", "site_eV": 0.2, "jump_Å": 1.5, "through": "3 Ti", "top_eV": 0.43}, {"from": "4 Ti", "site_eV": 0.28, "jump_Å": 2.2, "through": "1 Ni, 3 Ti", "top_eV": 0.56}, {"from": "1 Ni, 4 Ti", "site_eV": 0.22, "jump_Å": 1.5, "through": "3 Ti", "top_eV": 0.44}, {"from": "4 Ti", "site_eV": 0.13, "jump_Å": 1.2, "through": "3 Ti", "top_eV": 0.24}, {"from": "4 Ti", "site_eV": 0.07, "jump_Å": 1.2, "through": "4 Ti", "top_eV": 0.29}, {"from": "4 Ti", "site_eV": 0.15, "jump_Å": 1.3, "through": "3 Ti", "top_eV": 0.42}, {"from": "4 Ti", "site_eV": 0.22, "jump_Å": 0.9, "through": "1 Ni, 3 Ti", "top_eV": 0.48}, {"from": "1 Ni, 3 Ti", "site_eV": 0.49, "jump_Å": 1.3, "through": "1 Ni, 3 Ti", "top_eV": 0.56}]}}}, "cell 3": {"search": "On the potential, 410 starts, 100 shakes of the lower sites and 451 rough paths gave sites at 233 places over 1 Å apart, and 59 saddles. No saddles were found to join 2 of the paths that were refined, which count by their highest points.", "solution_energy_eV": {"r²SCAN": -0.78, "PBEsol": -0.91, "RPBE": -0.61}, "activation_energy_of_permeation_eV": {"r²SCAN": -0.09, "PBEsol": -0.19, "RPBE": 0.11}, "activation_energy_of_diffusion_eV": {"r²SCAN": 0.7, "PBEsol": 0.72, "RPBE": 0.72}, "r²SCAN": {"lowest_site": {"neighbours_Å": "Ti 1.85, Ti 1.87, Ti 1.89, Ti 1.89", "charge_e": -0.86, "cell's_moment_μB": {"with_the_guest": 2.54, "glass_alone": 3.46}, "wavenumbers_per_cm": "1136, 1279, 1323", "partial_volume_Å³": 1.6, "estimated_change_at_a_relaxed_volume_eV": 0.0, "host's_largest_move_Å": "Ti 0.09", "without_the_guest": "the glass relaxes back", "atoms_near": "Ti 1.54 0.56 0.86; Ti 0.59 -0.30 -1.74; Ti -1.44 1.19 0.27; Ti -0.77 -1.55 0.77; Ti -0.29 0.40 2.90; Ti -2.21 -0.77 -1.82; Ni -1.26 1.60 -2.22; Ti 1.86 -2.47 0.63; Ni -3.02 -0.68 0.72; Ti 0.45 3.08 -0.80; Ti -0.18 -2.99 -1.45; Ni 3.22 -0.53 -0.79; Ni 2.49 1.67 -1.52"}, "highest_saddle": {"neighbours_Å": "Ni 1.63, Ni 1.65, Ti 1.93, Ti 2.22, Ti 2.32", "charge_e": -0.51, "cell's_moment_μB": {"with_the_guest": 3.8, "glass_alone": 3.46}, "wavenumbers_per_cm": "377i, 1065, 1521", "partial_volume_Å³": 3.4, "estimated_change_at_a_relaxed_volume_eV": -0.01, "host's_largest_move_Å": "Ti 0.16", "without_the_guest": "the glass relaxes back", "atoms_near": "Ni -0.75 0.76 1.24; Ni 0.95 1.26 -0.47; Ti -0.12 -1.68 -0.94; Ti 1.51 -0.64 1.49; Ti -1.44 1.25 -1.33; Ti -2.42 -1.03 0.46; Ti 2.39 -0.63 -1.30; Ni -0.59 -1.49 2.40; Ni -0.78 3.12 0.23"}, "total_energies_over_the_lowest_site's_on_the_searches'_settings_eV": {"an_even_sample_of_the_places": [["4 Ti", 0.13], ["4 Ti", 0.38], ["1 Ni, 3 Ti", 0.45], ["1 Ni, 4 Ti", 0.49], ["2 Ni, 4 Ti", 0.48], ["1 Ni, 3 Ti", 0.6], ["2 Ni, 3 Ti", 0.7], ["1 Ni, 3 Ti", 0.82], ["2 Ni, 2 Ti", 0.76], ["2 Ni, 2 Ti", 0.88]], "one_period_of_the_chain": [{"from": "1 Ni, 3 Ti", "site_eV": 0.45, "jump_Å": 2.0, "through": "2 Ni, 3 Ti", "converged_saddle_eV": 0.72}, {"from": "1 Ni, 3 Ti", "site_eV": 0.53, "jump_Å": 1.6, "through": "3 Ti", "top_eV": 0.72}, {"from": "1 Ni, 4 Ti", "site_eV": 0.46, "jump_Å": 1.7, "through": "3 Ti", "top_eV": 0.7}, {"from": "1 Ni, 4 Ti", "site_eV": 0.47, "jump_Å": 1.1, "through": "1 Ni, 4 Ti", "top_eV": 0.63}, {"from": "1 Ni, 3 Ti", "site_eV": 0.6, "jump_Å": 1.1, "through": "1 Ni, 4 Ti", "top_eV": 0.61}, {"from": "2 Ni, 3 Ti", "site_eV": 0.58, "jump_Å": 1.3, "through": "1 Ni, 3 Ti", "top_eV": 0.68}, {"from": "1 Ni, 3 Ti", "site_eV": 0.41, "jump_Å": 1.2, "through": "1 Ni, 3 Ti", "rough_path's_top_eV": 0.41}, {"from": "1 Ni, 3 Ti", "site_eV": 0.4, "jump_Å": 0.7, "through": "1 Ni, 4 Ti", "top_eV": 0.37}, {"from": "1 Ni, 3 Ti", "site_eV": 0.32, "jump_Å": 1.6, "through": "1 Ni, 3 Ti", "top_eV": 0.46}, {"from": "4 Ti", "site_eV": 0.17, "jump_Å": 0.9, "through": "6 Ti", "top_eV": 0.18}, {"from": "4 Ti", "site_eV": 0.09, "jump_Å": 1.5, "through": "3 Ti", "top_eV": 0.32}, {"from": "4 Ti", "site_eV": 0.13, "jump_Å": 1.2, "through": "4 Ti", "top_eV": 0.29}, {"from": "4 Ti", "site_eV": 0.13, "jump_Å": 1.1, "through": "4 Ti", "top_eV": 0.25}, {"from": "4 Ti", "site_eV": 0.11, "jump_Å": 1.6, "through": "4 Ti", "top_eV": 0.45}, {"from": "5 Ti", "site_eV": 0.23, "jump_Å": 0.7, "through": "6 Ti", "top_eV": 0.26}, {"from": "5 Ti", "site_eV": 0.23, "jump_Å": 1.8, "through": "5 Ti", "top_eV": 0.28}, {"from": "4 Ti", "site_eV": 0.18, "jump_Å": 1.7, "through": "3 Ti", "top_eV": 0.4}, {"from": "4 Ti", "site_eV": 0.2, "jump_Å": 1.5, "through": "3 Ti", "top_eV": 0.54}, {"from": "4 Ti", "site_eV": 0.27, "jump_Å": 1.4, "through": "3 Ti", "top_eV": 0.49}, {"from": "4 Ti", "site_eV": 0.18, "jump_Å": 1.2, "through": "1 Ni, 3 Ti", "top_eV": 0.51}, {"from": "1 Ni, 3 Ti", "site_eV": 0.43, "jump_Å": 1.0, "through": "1 Ni, 4 Ti", "top_eV": 0.53}, {"from": "1 Ni, 3 Ti", "site_eV": 0.5, "jump_Å": 1.8, "through": "1 Ni, 3 Ti", "top_eV": 0.61}, {"from": "1 Ni, 4 Ti", "site_eV": 0.18, "jump_Å": 1.5, "through": "3 Ti", "top_eV": 0.59}]}}}}, "run_times": ["r²SCAN relaxation of the glass alone, in VASP, 3 runs (100 atoms): 1,021 to 1,154 s each on 16 vCPUs (Intel Xeon).", "a map of the guest's sites and hops on the learned potential PET-MAD-S 1.6, 3 runs (101 atoms): 1,525 to 2,510 s each on 32 vCPUs (AMD EPYC, Intel Xeon).", "r²SCAN single points, relaxations and vibrations at the guest's sites, in VASP, 3 runs (101 atoms): 4,293 to 5,709 s each on 32 vCPUs (AMD EPYC).", "final r²SCAN single point without spin, in VASP, 9 runs (100 to 101 atoms): 1,394 to 2,513 s each on 32 vCPUs (AMD EPYC, Intel Xeon).", "final r²SCAN single point with spin, in VASP, 9 runs (100 to 101 atoms): 3,822 to 15,379 s each on 32 vCPUs (AMD EPYC, Intel Xeon).", "r²SCAN single points with and without spin, in VASP, 6 runs (101 atoms): 1,348 to 2,661 s each on 16 vCPUs (AMD EPYC).", "final PBEsol single point without spin, in VASP, 9 runs (100 to 101 atoms): 442 to 584 s each on 32 vCPUs (AMD EPYC, Intel Xeon).", "final RPBE single point without spin, in VASP, 9 runs (100 to 101 atoms): 756 to 1,434 s each on 32 vCPUs (AMD EPYC, Intel Xeon).", "r²SCAN relaxation of the glass with its guest taken out, in VASP, 6 runs (100 atoms): 682 to 3,320 s each on 16 vCPUs (AMD EPYC, Intel Xeon).", "r²SCAN single points, saddles and vibrations along the guest's chains of hops, in VASP, 3 runs (101 atoms): 10,080 to 10,581 s each on 32 vCPUs (AMD EPYC, Intel Xeon).", "r²SCAN single points of the guest's gas or crystal, in VASP (2 atoms): 302 s on 16 vCPUs (AMD EPYC).", "PBEsol single points of the guest's gas or crystal, in VASP (2 atoms): 202 s on 16 vCPUs (AMD EPYC).", "RPBE single points of the guest's gas or crystal, in VASP (2 atoms): 217 s on 16 vCPUs (AMD EPYC)."]}